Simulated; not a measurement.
{"formula": "As2TeSe2", "space_group": "R-3m", "property": "electric field gradients and quadrupole couplings", "method": {"name": "r²SCAN+rVV10", "program": "dft", "known_error": "In our tests on 74 crystals, 83 quadrupole couplings of various elements lay typically 10% from the measured ones, and within 25% four times in five, though small ones can be far off."}, "notes": ["The gradients are for atoms at rest. Vzz is the tensor's principal value of largest size. A coupling is the size of eQVzz/h, for the isotope's tabulated quadrupole moment Q (Stone, IAEA, INDC(NDS)-0833, 2021).", "Spin–orbit coupling is left out, which can move the gradients at and beside Te. In our tests it moved some heavy elements' by next to nothing, and Bi's in Bi₂Se₃ by over half."], "caution": "The crystal's structure or ground state is in some doubt; see the notes after the results.", "structure": {"cell": {"a": 3.872, "c": 28.462}, "sites": [["As", "6c", 0, 0, 0.4009], ["Te", "3a", 0, 0, 0], ["Se", "6c", 0, 0, 0.2161]], "relaxed_in": "r²SCAN+rVV10", "starting_structure": "a calculated one from the Alexandria database"}, "values": {"sites": {"As": {"Vzz_1e21_V_per_m2": 0.79, "asymmetry": 0.0, "Vzz_axis": "along c", "isotope": "75As", "quadrupole_coupling_size_MHz": 5.91, "highest_NQR_line_MHz": 2.95}, "Te": {"Vzz_1e21_V_per_m2": 16.4, "asymmetry": 0.0}, "Se": {"Vzz_1e21_V_per_m2": -7.87, "asymmetry": 0.0}}}, "ground_state": {"method": "r²SCAN+rVV10", "program": "dft", "energy_above_hull_meV_per_atom": 72, "magnetic_order": "none"}, "notes_on_the_results": {"notes": ["By Löwdin's projections, As's p orbital along the axis of Vzz holds 0.94 electrons, and the two across it 0.95 each on average. These counts move charge from anions to cations, so they compare only between sites with like neighbours, and to about 0.03 electron. In our tests an imbalance of under 0.2 electron followed the gradient poorly.", "The remaining notes are on the crystal's structure and ground state.", "Another structure of this formula, one built by analogy with a form of Sb₂TeSe₂, in space group R3m, lies 51 meV per atom below the crystal.", "In r²SCAN+rVV10, a gap as narrow as this crystal's is often half the real one, or less."]}, "run_times": {"this_property": ["r²SCAN+rVV10 single point with electric field gradients (5 atoms, 432 k-points): 10 s on 4 vCPUs (AMD EPYC).", "r²SCAN+rVV10 single point (5 atoms, 432 k-points): 10 s on 4 vCPUs (AMD EPYC).", "Together these used 80 vCPU-seconds."]}}